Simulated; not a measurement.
{"formula": "FeBr2F2", "space_group": "Cmmm", "property": "magnetic ground state among collinear orders", "method": {"name": "r²SCAN+U+rVV10 (U = 2.5 eV on Fe)", "program": "dft", "known_error": "On oxides and halides with a U in our tests, it told rightly whether a magnet has a net moment or is an antiferromagnet in 158 of 184, missed measured ordered moments by 0.3 μB on average, and gave an order to 10 of 11 that really have none. Its competing phases and elements may have used any of our builds. Put on one zero, their energies agreed within 0.13 meV per atom in nine of ten, but about one magnetic run in fifty ended in another state."}, "notes": ["The moments are spins alone, and a site's is that within a sphere whose radius is about 0.4 of its atom's shortest bond."], "caution": "Some of these results are doubtful; see the notes after them.", "values": {"magnetic_order": "antiferromagnetic", "kind_of_order_is_decided_in_this_method": true, "net_moment_μB_per_formula_unit": 0.0, "site_moments_μB": {"Fe": [3.95, -3.95], "Br": [0.11, -0.11], "F": [0.18, -0.18]}, "list_of_orders": [{"order": "spins opposed in all of the Fe–Fe pairs at 2.94 Å, half at 5.86 Å and none at 5.87 Å", "energy_meV_per_magnetic_atom": -6.6}, {"order": "the ground state's order (spins opposed in none of the Fe–Fe pairs at 2.94 Å, half at 5.86 Å and none at 5.87 Å)", "energy_meV_per_magnetic_atom": -6.3}, {"order": "spins opposed in none of the Fe–Fe pairs at 2.94 Å, all at 5.86 Å and none at 5.87 Å", "energy_meV_per_magnetic_atom": -1.5}, {"order": "spins opposed in all of the Fe–Fe pairs at 2.94 Å, all at 5.86 Å and none at 5.87 Å", "energy_meV_per_magnetic_atom": -0.3}, {"order": "parallel spins", "energy_meV_per_magnetic_atom": 0}]}, "structure": {"cell": {"a": 7.756, "b": 8.761, "c": 2.936}, "sites": [["Fe", "2a", 0, 0, 0], ["Br", "4i", 0, 0.2909, 0], ["F", "4h", 0.1644, 0, 0.5]], "relaxed_in": "r²SCAN+U+rVV10 (U = 2.5 eV on Fe)", "starting_structure": "a calculated one, made by putting other elements into a structure from the Materials Project or the Crystallography Open Database and relaxing it with the learned potential PET-OMat"}, "ground_state": {"method": "r²SCAN+U+rVV10", "program": "dft", "energy_above_hull_meV_per_atom": 140}, "notes_on_the_results": {"notes": ["By their coarse meshes of k-points, the list's energies can be several meV off.", "Spins are parallel out to 2.94 Å, and opposed in half of the Fe–Fe pairs at 5.85 Å and in none at 5.87 Å. The spins form alternating (110) layers, 5.8 Å apart.", "This is the lowest state found from 13 collinear starts. The list's distances and energies, per Fe, are from rougher runs with fewer k-points, on the structure relaxed from parallel spins. With the two compared states relaxed and with the full k-points, this state lies 5.8 meV per Fe below parallel spins. The order that is lowest in the list ends 2.4 meV per Fe above this one. The list leaves out further states, from +0.7 up.", "The electrons with a U may settle in several states, and this is the lowest that a search found in this cell. A run that starts from free atoms' orbitals, with high parallel spins, ends instead in another metallic state. That lies 3 meV per atom above the lowest state that a search of the orbitals finds, with both on a starting guess that a learned potential had relaxed and DFT hadn't.", "The crystal comes out as a metal with its U, which suits insulators: a U favours moments, and an order of charges or orbitals that would open a gap can be missed."]}}